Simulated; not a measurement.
{"material": "amorphous SiO₂/largely crystalline HfO₂ with an oxide layer of 50% Ce and 50% Ti", "family": "dipole layers between amorphous silica and largely crystalline hafnia", "design": {"dopant": "Ti", "codopant": "Ce", "share": 50}, "added_cations_1e14_per_cm2": {"Ce": 3.63, "Ti": 3.63}, "method": "Learned potentials made this structure. NEP89 quenched the two films, and PET-MAD relaxed them, and then, with every mass set to 25 u, melted the middle of the stack at 5000 K, held it at 3200 K for 4.5 ps, cooled it to 1400 K in 9 ps and then to 100 K, and relaxed it. r²SCAN at 500 eV (PAW, Γ point, dipole correction) then relaxed it for up to 12 steps, towards 0.12 eV/Å. Atoms tagged 0 stayed where the potentials put them, and those tagged 2 moved as one body. The undoped stacks' and crystalline oxides' values were calculated beforehand in the DFT code, with the same PAW files. A threshold shift is the vacuum step of a blank, which is the same stack with a layer of HfO₂, less this stack's.", "check_against_measurements": "This method missed its check: for six elements, differences between mean shifts were 0.32 V off, where 0.25 was allowed and predicting no change gives 0.44. That supports a large change's direction, and not its size. The other quantities are unchecked. No measured shift was compared for Ce. Measured with Ti alone, in other stacks: about +0.25 V for 1 nm of its oxide (Maeng et al., Applied Physics Letters 96, 082905, 2010).", "limits": "There is no silicon channel, gate metal or fixed charge, and the layer was put at the interface by hand. The potentials have no explicit long-range electrostatics. PET-MAD's energies favour large dipoles more than r²SCAN's do, so it probably exaggerates differences between layers. The slab's free faces can set its gap. The melt's height is fixed by an assumed volume for each oxide, which the added thickness mostly repeats.", "note": "This is one small glass. Its step scatters from glass to glass by 0.6 to 1.2 V, depending on the layer, so only the mean of many is a prediction. A state's shares are as the DFT code divides it among the atoms, and another division would give other shares.", "zero_of_the_shifts": "The blank only adds HfO₂ to HfO₂, which should shift nothing, yet its vacuum step lies 0.26 ± 0.05 V from that of the stack with no layer, for an unknown cause. So the zero of these shifts is unsure by about that much, and those from the blank were mostly more negative than the measured ones.", "threshold_shift_of_all_cells_V": {"mean": -0.348, "standard_error": 0.055, "cells": 124, "mean_from_the_stack_with_no_layer": -0.085}, "r2SCAN": {"vacuum_step_hafnia_less_silica_eV": -0.33, "slab_gap_eV": 0.733, "highest_filled_state_shares": {"Si": 0.0, "O": 0.96, "Hf": 0.04, "Ti": 0.0, "Ce": 0.0}, "lowest_empty_state_shares": {"Si": 0.0, "O": 0.03, "Hf": 0.0, "Ti": 0.0, "Ce": 0.96}, "threshold_shift_V": -1.286, "largest_force_left_eV_per_angstrom": 0.091, "dopants": {"Ce": {"effective_coordination_number": 4.85, "oxygen_bond_angstrom": 2.219, "share_of_its_oxygens_on_Si": 0.18, "share_of_its_oxygens_on_Hf": 0.73}, "Ti": {"effective_coordination_number": 4.09, "oxygen_bond_angstrom": 1.847, "share_of_its_oxygens_on_Si": 0.29, "share_of_its_oxygens_on_Hf": 0.53}}, "Si_O_Si_bridges": 42, "oxygens_on_one_Si": 12, "O_O_bonds": 0}, "structure_from_the_learned_potentials": {"cell_angstrom": [10.5, 10.5, 29.0], "elements": "Si O Si O O O O O O Si O O O O Si Si O Si O Si O O O O Si O Si Si O O Si O O Si Si Si O O O Si O Si O O O Si Si Si Si O O O O O O O O O O O Si Si O O Si O O Si O O O O Hf O O O O O O O O O O O Hf Hf Hf O Hf O O O O O Hf Hf O O Hf O Hf O O O Hf O O O O Hf Hf O O Hf O O O O Hf Hf O O Hf Hf O O Hf O O Hf O O O Hf Hf O O O Hf O Hf O Hf O Ti O O O O Ti Ce O Ce O O O O O Ce O O O O Ce Ti Ti O O", "tags": "111010101100101011100001100001100000100110101101111001101110001000011100111121222112111212221112212122221211222122212111211211122111122112212222111111111111111111111111", "positions_angstrom": [[5.952, 0.887, 13.588], [0.266, 0.894, 10.485], [2.158, 8.631, 13.115], [9.895, 1.526, 6.168], [2.92, 0.475, 14.942], [2.95, 8.216, 5.446], [4.501, 1.355, 12.986], [3.954, 6.67, 8.871], [9.152, 2.284, 11.952], [9.991, 0.878, 11.939], [7.539, 0.433, 5.399], [5.524, 9.154, 5.371], [5.397, 6.337, 11.941], [8.316, 4.594, 7.811], [7.608, 9.659, 11.453], [4.426, 3.384, 8.694], [8.309, 4.155, 14.833], [7.205, 4.655, 8.987], [1.948, 2.782, 10.314], [0.412, 2.685, 6.711], [1.203, 8.597, 7.357], [1.874, 0.763, 8.335], [1.94, 2.366, 6.295], [6.968, 6.097, 9.74], [6.283, 7.113, 10.817], [10.326, 4.081, 6.146], [7.068, 9.426, 5.841], [8.041, 10.284, 8.441], [0.317, 2.795, 8.34], [6.608, 10.434, 12.465], [2.962, 0.879, 13.387], [9.375, 7.399, 7.391], [2.1, 6.208, 6.94], [9.219, 7.242, 5.774], [4.06, 9.236, 6.1], [2.875, 1.327, 7.145], [5.778, 4.719, 14.471], [3.12, 4.274, 8.365], [8.546, 5.795, 5.449], [8.56, 3.73, 11.509], [6.769, 2.215, 13.982], [1.636, 7.568, 6.167], [5.402, 8.302, 10.076], [5.764, 4.244, 8.34], [7.901, 3.641, 10.044], [7.037, 3.817, 13.954], [8.265, 1.59, 6.276], [4.13, 8.236, 9.105], [1.495, 7.69, 10.289], [4.567, 3.152, 10.292], [7.474, 10.199, 9.925], [0.289, 7.352, 5.241], [3.415, 0.221, 6.102], [7.429, 8.047, 11.517], [2.749, 8.641, 9.908], [9.588, 9.929, 8.105], [9.692, 4.901, 11.702], [7.298, 4.182, 12.413], [9.097, 10.031, 11.863], [7.849, 1.303, 7.855], [10.303, 8.498, 8.155], [2.657, 5.803, 8.415], [1.666, 6.162, 9.694], [7.112, 9.356, 7.473], [8.732, 4.411, 6.268], [4.313, 8.902, 7.652], [8.168, 8.371, 5.24], [1.078, 1.783, 9.391], [0.201, 0.586, 13.361], [0.073, 8.165, 9.707], [4.19, 2.051, 7.791], [7.878, 3.098, 5.775], [1.677, 9.204, 18.39], [9.03, 3.682, 17.353], [1.171, 8.692, 14.385], [1.645, 2.994, 18.67], [0.875, 4.068, 23.759], [2.791, 0.445, 17.832], [4.376, 4.068, 23.759], [0.876, 9.317, 23.76], [9.628, 1.659, 21.75], [4.296, 0.228, 20.108], [0.694, 4.38, 16.032], [7.876, 9.316, 23.759], [6.031, 10.208, 19.241], [4.808, 4.659, 16.371], [6.756, 6.539, 18.642], [4.377, 9.317, 23.76], [2.674, 1.492, 19.611], [6.127, 9.634, 21.94], [6.125, 1.661, 21.75], [9.627, 9.634, 21.939], [6.172, 4.38, 17.981], [5.223, 6.676, 17.126], [9.244, 5.325, 16.126], [2.625, 8.166, 23.33], [4.373, 6.877, 23.697], [1.118, 0.207, 19.888], [9.627, 2.917, 23.332], [10.213, 6.251, 14.43], [4.377, 5.502, 22.229], [7.878, 4.067, 23.76], [7.879, 6.875, 23.7], [4.378, 1.627, 23.707], [9.777, 6.703, 19.459], [2.626, 4.386, 21.941], [5.666, 8.164, 19.199], [0.78, 5.488, 20.115], [9.627, 4.381, 21.937], [6.127, 2.916, 23.333], [9.627, 8.166, 23.331], [3.915, 3.075, 19.858], [0.876, 6.875, 23.704], [4.378, 0.255, 22.234], [2.621, 6.912, 21.746], [2.95, 7.706, 19.099], [0.877, 1.626, 23.706], [8.85, 9.661, 15.004], [7.873, 2.184, 18.155], [0.354, 2.74, 17.188], [2.628, 1.664, 21.752], [2.708, 8.262, 16.713], [9.338, 9.909, 18.873], [2.626, 2.918, 23.334], [0.01, 6.402, 17.536], [0.337, 1.331, 15.851], [4.224, 0.804, 16.391], [6.128, 4.384, 21.942], [6.127, 6.91, 21.748], [5.826, 3.549, 19.858], [5.105, 9.652, 17.333], [0.194, 8.452, 19.577], [8.292, 8.054, 18.773], [7.878, 0.252, 22.232], [0.876, 5.504, 22.23], [7.998, 5.691, 19.964], [3.056, 5.174, 17.327], [7.876, 1.625, 23.702], [0.878, 0.254, 22.233], [7.775, 6.524, 16.797], [7.879, 5.501, 22.23], [9.63, 6.909, 21.748], [6.126, 8.167, 23.33], [2.628, 9.638, 21.943], [4.912, 6.66, 13.74], [3.499, 7.804, 13.363], [7.724, 2.962, 19.86], [7.674, 10.405, 17.591], [1.787, 5.156, 12.846], [0.267, 5.947, 12.733], [7.195, 8.878, 16.002], [4.845, 5.44, 20.001], [2.732, 5.075, 19.421], [0.118, 9.538, 17.184], [5.873, 1.648, 18.432], [2.553, 10.072, 12.497], [9.682, 1.401, 18.368], [4.397, 2.743, 16.241], [1.761, 6.385, 15.853], [1.261, 7.702, 11.934], [6.11, 7.693, 14.484], [3.689, 5.802, 14.974], [5.74, 0.136, 15.017], [3.142, 3.597, 11.783], [4.24, 7.993, 17.84], [0.076, 10.244, 15.051], [7.82, 0.091, 20.096], [2.193, 2.238, 13.008]]}, "structure_after_r2SCAN": {"cell_angstrom": [10.5, 10.5, 29.0], "elements": "Si O Si O O O O O O Si O O O O Si Si O Si O Si O O O O Si O Si Si O O Si O O Si Si Si O O O Si O Si O O O Si Si Si Si O O O O O O O O O O O Si Si O O Si O O Si O O O O Hf O O O O O O O O O O O Hf Hf Hf O Hf O O O O O Hf Hf O O Hf O Hf O O O Hf O O O O Hf Hf O O Hf O O O O Hf Hf O O Hf Hf O O Hf O O Hf O O O Hf Hf O O O Hf O Hf O Hf O Ti O O O O Ti Ce O Ce O O O O O Ce O O O O Ce Ti Ti O O", "tags": "111010101100101011100001100001100000100110101101111001101110001000011100111121222112111212221112212122221211222122212111211211122111122112212222111111111111111111111111", "positions_angstrom": [[6.027, 0.784, 13.509], [0.3, 0.845, 10.457], [2.192, 8.5, 13.094], [9.895, 1.526, 6.168], [3.127, 0.242, 14.937], [2.95, 8.216, 5.446], [4.554, 1.203, 12.92], [3.954, 6.67, 8.871], [9.17, 2.184, 11.909], [10.028, 0.784, 11.908], [7.539, 0.433, 5.399], [5.524, 9.154, 5.371], [5.408, 6.255, 11.867], [8.316, 4.594, 7.811], [7.662, 9.561, 11.41], [4.426, 3.384, 8.694], [8.443, 3.894, 14.759], [7.214, 4.607, 8.981], [1.983, 2.735, 10.332], [0.412, 2.685, 6.711], [1.203, 8.597, 7.357], [1.874, 0.763, 8.335], [1.94, 2.366, 6.295], [7.008, 6.051, 9.714], [6.308, 7.059, 10.774], [10.326, 4.081, 6.146], [7.068, 9.426, 5.841], [8.041, 10.284, 8.441], [0.317, 2.795, 8.34], [6.648, 10.29, 12.418], [3.054, 0.704, 13.417], [9.375, 7.399, 7.391], [2.1, 6.208, 6.94], [9.219, 7.242, 5.774], [4.06, 9.236, 6.1], [2.875, 1.327, 7.145], [5.946, 4.629, 14.385], [3.12, 4.274, 8.365], [8.546, 5.795, 5.449], [8.655, 3.639, 11.409], [6.82, 2.153, 13.728], [1.636, 7.568, 6.167], [5.429, 8.266, 10.062], [5.764, 4.244, 8.34], [7.898, 3.54, 9.992], [7.175, 3.723, 13.832], [8.265, 1.59, 6.276], [4.144, 8.231, 9.103], [1.5, 7.682, 10.261], [4.59, 3.125, 10.287], [7.478, 10.163, 9.916], [0.289, 7.352, 5.241], [3.415, 0.221, 6.102], [7.484, 7.95, 11.467], [2.758, 8.634, 9.899], [9.588, 9.929, 8.105], [9.862, 4.741, 11.507], [7.486, 4.24, 12.349], [9.156, 9.923, 11.797], [7.849, 1.303, 7.855], [10.303, 8.498, 8.155], [2.657, 5.803, 8.415], [1.646, 6.163, 9.66], [7.112, 9.356, 7.473], [8.732, 4.411, 6.268], [4.313, 8.902, 7.652], [8.168, 8.371, 5.24], [1.088, 1.778, 9.389], [0.251, 0.471, 13.308], [0.075, 8.17, 9.706], [4.19, 2.051, 7.791], [7.878, 3.098, 5.775], [1.804, 8.943, 18.198], [9.151, 3.483, 17.248], [1.195, 8.545, 14.348], [1.805, 2.744, 18.543], [1.033, 3.793, 23.606], [2.986, 0.148, 17.739], [4.534, 3.794, 23.606], [1.034, 9.042, 23.606], [9.786, 1.384, 21.596], [4.474, -0.0, 19.962], [0.804, 4.167, 15.903], [8.034, 9.041, 23.605], [6.174, 9.915, 19.098], [4.955, 4.428, 16.234], [6.894, 6.304, 18.565], [4.536, 9.042, 23.606], [2.813, 1.228, 19.486], [6.285, 9.359, 21.786], [6.283, 1.386, 21.596], [9.786, 9.359, 21.785], [6.326, 4.064, 17.815], [5.377, 6.402, 17.026], [9.351, 5.105, 16.027], [2.784, 7.892, 23.177], [4.531, 6.602, 23.544], [1.216, -0.028, 19.707], [9.785, 2.642, 23.178], [10.268, 6.06, 14.301], [4.535, 5.227, 22.076], [8.037, 3.793, 23.606], [8.037, 6.6, 23.546], [4.536, 1.352, 23.553], [9.917, 6.463, 19.356], [2.784, 4.111, 21.788], [5.771, 7.912, 19.069], [0.929, 5.226, 19.958], [9.785, 4.106, 21.784], [6.285, 2.642, 23.179], [9.785, 7.891, 23.177], [4.081, 2.829, 19.678], [1.035, 6.6, 23.55], [4.536, -0.02, 22.08], [2.779, 6.638, 21.592], [3.058, 7.444, 18.928], [1.035, 1.351, 23.552], [8.908, 9.537, 14.886], [7.939, 1.947, 17.905], [0.469, 2.527, 17.103], [2.786, 1.389, 21.598], [2.825, 7.973, 16.55], [9.504, 9.699, 18.793], [2.785, 2.644, 23.181], [0.164, 6.189, 17.398], [0.562, 1.142, 15.772], [4.473, 0.632, 16.381], [6.286, 4.11, 21.788], [6.286, 6.635, 21.594], [5.968, 3.33, 19.742], [5.285, 9.326, 17.142], [0.353, 8.204, 19.417], [8.416, 7.796, 18.73], [8.036, -0.023, 22.079], [1.034, 5.229, 22.076], [8.143, 5.38, 19.818], [3.195, 4.945, 17.182], [8.035, 1.35, 23.548], [1.036, -0.021, 22.079], [7.911, 6.325, 16.688], [8.037, 5.226, 22.077], [9.788, 6.635, 21.594], [6.285, 7.892, 23.176], [2.786, 9.363, 21.789], [4.957, 6.518, 13.669], [3.494, 7.625, 13.362], [7.797, 2.592, 19.644], [7.83, 10.122, 17.468], [1.866, 5.056, 12.798], [0.332, 5.816, 12.613], [7.32, 8.669, 15.901], [5.027, 5.212, 19.824], [2.874, 4.837, 19.273], [0.213, 9.313, 17.031], [5.929, 1.275, 18.054], [2.609, 9.935, 12.483], [9.761, 1.177, 18.176], [4.481, 2.563, 16.025], [1.87, 6.114, 15.714], [1.294, 7.611, 11.903], [6.124, 7.579, 14.42], [3.786, 5.517, 14.806], [5.941, 0.072, 14.963], [3.211, 3.422, 11.863], [4.372, 7.721, 17.684], [0.146, 10.073, 14.995], [7.943, -0.188, 19.954], [2.263, 2.076, 13.086]]}, "run_times": ["melt and quench of 2 cells with the learned potential PET-MAD, 64 runs (168 atoms): 2,435 to 5,540 s each on 4 vCPUs (AMD EPYC, Intel Xeon).", "r²SCAN relaxation, 128 runs (168 atoms): 388 to 6,854 s each on 16 vCPUs (AMD EPYC, Intel Xeon).", "HSE06 single point, 3 runs (168 atoms): 588 to 840 s each on 16 vCPUs (AMD EPYC)."]}